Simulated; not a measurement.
{"material": "amorphous Mg₀.₈Y₀.₂O₁.₁ on 4H-SiC", "family": "amorphous insulators on GaN and silicon carbide", "design": {"channel": "4H-SiC", "host": "Mg", "guest": "Y", "share": 0.2, "nitrogen": 0}, "what": "one cell of amorphous Mg₀.₈Y₀.₂O₁.₁", "formula": "Mg48Y12O66", "method": "Quenched from the melt with the learned potential PET-MAD, which also gave the vibrations, and relaxed with its cell in r²SCAN (our DFT code). The gap with vibrations is from one snapshot, so its difference from the gap at rest is noisy. A gap is at Γ. It passes over one filled level for every 20 anions, and up to as many empty ones that are spread over fewer than ten atoms. The optical permittivity is from r²SCAN in VASP.", "check_against_measurements": {"summary": "Barriers for holes were compared with 18 photoemission values from three groups, mostly of simple oxides on GaN. A change of insulator within one group's values was 0.63 eV off, against 1.03 eV for predicting no change, but among the metal oxides alone it was hardly better than predicting no change. Barriers for electrons failed the same check (1.6 eV off, no better than no change), and oxynitrides, the interface's own dipole and the other properties are unchecked.", "properties": {"barrier for holes": {"bar": "missed, with an error in a change of 0.63 eV, where 0.5 was allowed and predicting no change gives 1.03", "least_change_taken_as_resolved": "0.65 eV"}}, "failed": {"barrier for electrons": "an error in a change of 1.63 eV, against a bar of 0.50 and 1.60 for predicting no change"}}, "known_limit": "Against 12 measured cases on GaN and SiC, ten of this method's conduction edges were within about 0.8 eV, as often high as low. MgO's was about 3 eV too low, and that of an oxide of Al and Ti 1.5 eV too high. So a change in the barrier for electrons between insulators was no better than predicting none.", "caveats": ["By our own rule, a cell is partly crystallised if its cations' strongest Bragg peak is over half a perfect crystal's. Glassy ones have 0.15 to 0.4 of it, and some lie between.", "The hybrid's gaps of these glasses can miss those of real films by about 2 eV either way. Silica's is 9.9 eV against a measured 8.9 (Afanas'ev and Stesmans, 2000), and MgO's barriers on GaN are 2.3 eV for holes and 0.1 for electrons, against a measured 1.2 and 2.8 (Supardan and colleagues, 2019)."], "quench_ps": 13.8, "partly_crystallised": false, "density_g_cm3": 3.411, "optical_permittivity_zz": 3.077, "gap_ev": {"r2scan": 3.542, "hse06": 4.497, "dielectric_dependent_pbe0": 5.913, "dielectric_dependent_pbe0_with_vibrations": 5.675}, "cations": {"Mg": {"anions_around": 4.375, "median_bond_angstrom": 2.008}, "Y": {"anions_around": 6.0, "median_bond_angstrom": 2.284}}, "largest_force_left_ev_angstrom": 0.048, "structure_from_learned_potential": {"lattice_angstrom": [[11.702, 0.0, 0.0], [0.0, 11.702, 0.0], [0.0, 0.0, 11.702]], "sites_fractional": [["Y", 0.9445, 0.9292, 0.6082], ["O", 0.0178, 0.3521, 0.7022], ["O", 0.2121, 0.1897, 0.0682], ["O", 0.2844, 0.4343, 0.6781], ["O", 0.373, 0.3912, 0.3967], ["O", 0.4059, 0.7371, 0.0252], ["O", 0.9877, 0.7529, 0.3008], ["Mg", 0.6396, 0.9304, 0.8003], ["O", 0.3794, 0.7197, 0.7891], ["Y", 0.7707, 0.1181, 0.3862], ["O", 0.7465, 0.9735, 0.976], ["O", 0.7697, 0.2134, 0.0836], ["O", 0.1533, 0.4297, 0.9899], ["O", 0.1215, 0.4403, 0.4795], ["Mg", 0.515, 0.9515, 0.3859], ["O", 0.9143, 0.607, 0.735], ["Mg", 0.6621, 0.3279, 0.5785], ["Mg", 0.2254, 0.3073, 0.3895], ["Mg", 0.5448, 0.1013, 0.6152], ["Mg", 0.8003, 0.6244, 0.9181], ["O", 0.6831, 0.1655, 0.5532], ["Mg", 0.1564, 0.9749, 0.7835], ["Mg", 0.149, 0.4127, 0.1529], ["Mg", 0.135, 0.0668, 0.993], ["Mg", 0.7639, 0.6812, 0.699], ["Mg", 0.8984, 0.6573, 0.193], ["Mg", 0.3099, 0.0253, 0.3273], ["Y", 0.4396, 0.0951, 0.8525], ["O", 0.4042, 0.5218, 0.9099], ["Mg", 0.0593, 0.1039, 0.49], ["Mg", 0.3558, 0.7821, 0.3824], ["Mg", 0.8782, 0.7068, 0.4339], ["Y", 0.2931, 0.5313, 0.5053], ["O", 0.9101, 0.5472, 0.4574], ["Mg", 0.9964, 0.1926, 0.7671], ["Mg", 0.4128, 0.4723, 0.2476], ["Mg", 0.2773, 0.5822, 0.77], ["O", 0.1255, 0.6527, 0.8999], ["O", 0.2934, 0.8795, 0.5058], ["O", 0.5064, 0.9211, 0.9076], ["Mg", 0.7241, 0.8697, 0.2701], ["O", 0.7543, 0.699, 0.2921], ["Mg", 0.7332, 0.804, 0.0187], ["O", 0.104, 0.3088, 0.2729], ["Mg", 0.707, 0.3815, 0.3483], ["O", 0.6364, 0.465, 0.4808], ["Mg", 0.8605, 0.9603, 0.8499], ["O", 0.8475, 0.3016, 0.4175], ["O", 0.7847, 0.3475, 0.6959], ["O", 0.1709, 0.6476, 0.6457], ["Mg", 0.0471, 0.7099, 0.7564], ["Mg", 0.3962, 0.3252, 0.7349], ["O", 0.6666, 0.6345, 0.0233], ["Mg", 0.4743, 0.7779, 0.1687], ["Mg", 0.0224, 0.5758, 0.5744], ["O", 0.0098, 0.9959, 0.081], ["O", 0.2287, 0.6776, 0.4014], ["O", 0.9952, 0.7591, 0.5549], ["Y", 0.6079, 0.6482, 0.4263], ["Mg", 0.6614, 0.5934, 0.1807], ["O", 0.1162, 0.9926, 0.6159], ["Y", 0.2918, 0.0606, 0.5866], ["Mg", 0.4585, 0.2356, 0.3663], ["Mg", 0.6786, 0.8884, 0.5565], ["O", 0.3239, 0.9573, 0.7465], ["O", 0.6213, 0.8525, 0.1427], ["O", 0.4007, 0.8966, 0.2697], ["Y", 0.2723, 0.6086, 0.0313], ["Mg", 0.5839, 0.9797, 0.0444], ["Mg", 0.6083, 0.2439, 0.1407], ["Y", 0.998, 0.9359, 0.2725], ["O", 0.8246, 0.9985, 0.2316], ["O", 0.62, 0.114, 0.7941], ["O", 0.6419, 0.3453, 0.9508], ["Y", 0.9688, 0.4259, 0.3401], ["Mg", 0.6631, 0.4035, 0.799], ["O", 0.9335, 0.1457, 0.6144], ["O", 0.135, 0.1448, 0.8425], ["Mg", 0.7117, 0.1783, 0.9242], ["O", 0.0178, 0.5316, 0.1811], ["Mg", 0.9013, 0.3064, 0.5802], ["O", 0.6764, 0.9576, 0.4052], ["O", 0.8748, 0.4726, 0.9397], ["Mg", 0.3749, 0.2098, 0.1118], ["Y", 0.0645, 0.8159, 0.9997], ["O", 0.7805, 0.9546, 0.6927], ["O", 0.2628, 0.5252, 0.1983], ["Mg", 0.1612, 0.166, 0.221], ["O", 0.1664, 0.74, 0.1245], ["Mg", 0.1385, 0.6524, 0.26], ["O", 0.1865, 0.2102, 0.5224], ["O", 0.3238, 0.185, 0.2733], ["Mg", 0.7811, 0.3836, 0.0518], ["O", 0.3729, 0.2719, 0.8975], ["O", 0.7587, 0.4568, 0.2071], ["Mg", 0.7742, 0.1314, 0.6957], ["Y", 0.4179, 0.8097, 0.6318], ["O", 0.4488, 0.6205, 0.5618], ["O", 0.0044, 0.8752, 0.8041], ["O", 0.4675, 0.3528, 0.1392], ["O", 0.2061, 0.9267, 0.9413], ["O", 0.5107, 0.6194, 0.2579], ["O", 0.7405, 0.7353, 0.5424], ["O", 0.5108, 0.8013, 0.4538], ["Mg", 0.849, 0.0647, 0.0821], ["Mg", 0.5523, 0.5173, 0.6313], ["O", 0.5135, 0.1282, 0.0521], ["Mg", 0.1596, 0.7766, 0.5252], ["Mg", 0.9036, 0.4441, 0.7759], ["O", 0.7221, 0.7728, 0.8437], ["Mg", 0.1563, 0.3446, 0.6185], ["O", 0.622, 0.2373, 0.3121], ["O", 0.1419, 0.042, 0.331], ["O", 0.5519, 0.9337, 0.6511], ["Mg", 0.0233, 0.5347, 0.9925], ["O", 0.9299, 0.0043, 0.4354], ["O", 0.8624, 0.1336, 0.848], ["Y", 0.531, 0.6631, 0.895], ["O", 0.435, 0.0827, 0.4523], ["Mg", 0.4758, 0.3838, 0.9739], ["Mg", 0.351, 0.8509, 0.8987], ["O", 0.6492, 0.5692, 0.761], ["O", 0.8912, 0.7215, 0.0345], ["Mg", 0.2067, 0.2836, 0.9264], ["O", 0.5449, 0.367, 0.6888], ["O", 0.407, 0.1687, 0.6814]]}, "structure_after_r2scan": {"lattice_angstrom": [[11.76, 0.227, 0.106], [0.227, 11.533, -0.256], [0.106, -0.256, 11.818]], "sites_fractional": [["Y", 0.9421, 0.9313, 0.6053], ["O", 0.0248, 0.3476, 0.7047], ["O", 0.2068, 0.1938, 0.0688], ["O", 0.2923, 0.4422, 0.6847], ["O", 0.3688, 0.3939, 0.3947], ["O", 0.403, 0.7365, 0.0294], ["O", 0.9884, 0.7545, 0.3017], ["Mg", 0.6402, 0.9315, 0.8007], ["O", 0.381, 0.7154, 0.7918], ["Y", 0.7696, 0.1107, 0.39], ["O", 0.7444, 0.9768, 0.9745], ["O", 0.7643, 0.2146, 0.0855], ["O", 0.1598, 0.4326, 0.9921], ["O", 0.1369, 0.4427, 0.4931], ["Mg", 0.5123, 0.9526, 0.3952], ["O", 0.9004, 0.6124, 0.7562], ["Mg", 0.6809, 0.3263, 0.5677], ["Mg", 0.2146, 0.3154, 0.3933], ["Mg", 0.5504, 0.1239, 0.6386], ["Mg", 0.8095, 0.6231, 0.9129], ["O", 0.6877, 0.1574, 0.5583], ["Mg", 0.1574, 0.9689, 0.7813], ["Mg", 0.1466, 0.4139, 0.1539], ["Mg", 0.1288, 0.0702, 0.9916], ["Mg", 0.7557, 0.6787, 0.6996], ["Mg", 0.9049, 0.6685, 0.1863], ["Mg", 0.3102, 0.0294, 0.3262], ["Y", 0.4338, 0.0918, 0.8541], ["O", 0.4176, 0.5147, 0.9151], ["Mg", 0.0652, 0.0941, 0.4872], ["Mg", 0.3672, 0.7739, 0.3913], ["Mg", 0.8792, 0.7101, 0.4299], ["Y", 0.2971, 0.5365, 0.5115], ["O", 0.9213, 0.5472, 0.4382], ["Mg", 0.9972, 0.193, 0.7677], ["Mg", 0.41, 0.4775, 0.252], ["Mg", 0.2641, 0.5961, 0.7698], ["O", 0.1304, 0.6492, 0.8886], ["O", 0.3068, 0.8776, 0.5154], ["O", 0.5048, 0.9177, 0.9077], ["Mg", 0.7219, 0.8682, 0.2655], ["O", 0.7579, 0.6981, 0.2868], ["Mg", 0.7331, 0.8041, 0.0143], ["O", 0.093, 0.3153, 0.2745], ["Mg", 0.6899, 0.372, 0.3444], ["O", 0.6346, 0.4624, 0.4787], ["Mg", 0.8606, 0.9648, 0.8486], ["O", 0.8335, 0.3004, 0.4233], ["O", 0.7926, 0.3473, 0.6905], ["O", 0.1719, 0.6564, 0.6417], ["Mg", 0.0372, 0.7062, 0.7479], ["Mg", 0.4025, 0.3367, 0.7517], ["O", 0.6746, 0.6267, 0.0217], ["Mg", 0.4749, 0.7775, 0.1698], ["Mg", 0.0448, 0.5836, 0.5364], ["O", 0.0072, 0.0001, 0.0787], ["O", 0.2286, 0.6814, 0.4048], ["O", 0.9957, 0.7557, 0.5512], ["Y", 0.6154, 0.6472, 0.4286], ["Mg", 0.6651, 0.5942, 0.1794], ["O", 0.1206, 0.9751, 0.6087], ["Y", 0.2957, 0.0635, 0.591], ["Mg", 0.4493, 0.2354, 0.3676], ["Mg", 0.6722, 0.8898, 0.555], ["O", 0.3239, 0.9587, 0.7502], ["O", 0.6203, 0.8519, 0.1393], ["O", 0.4022, 0.8906, 0.2802], ["Y", 0.2741, 0.6025, 0.0289], ["Mg", 0.58, 0.9776, 0.043], ["Mg", 0.6055, 0.2353, 0.1497], ["Y", 0.0013, 0.9342, 0.2658], ["O", 0.8238, 0.9938, 0.2307], ["O", 0.6167, 0.1183, 0.7999], ["O", 0.6472, 0.3473, 0.9412], ["Y", 0.9327, 0.4206, 0.31], ["Mg", 0.6622, 0.4004, 0.7902], ["O", 0.9388, 0.1405, 0.6153], ["O", 0.1343, 0.1431, 0.8428], ["Mg", 0.7096, 0.1765, 0.9268], ["O", 0.0078, 0.5279, 0.1708], ["Mg", 0.916, 0.3035, 0.5765], ["O", 0.675, 0.9546, 0.4044], ["O", 0.8802, 0.4659, 0.9401], ["Mg", 0.371, 0.2174, 0.1112], ["Y", 0.0645, 0.8156, 0.9902], ["O", 0.7806, 0.9535, 0.6965], ["O", 0.2606, 0.5267, 0.1964], ["Mg", 0.1585, 0.1678, 0.2211], ["O", 0.1521, 0.7356, 0.1205], ["Mg", 0.1408, 0.6561, 0.2624], ["O", 0.1836, 0.2069, 0.5216], ["O", 0.3183, 0.1886, 0.2695], ["Mg", 0.7761, 0.3841, 0.0448], ["O", 0.3744, 0.2724, 0.911], ["O", 0.7553, 0.4464, 0.2121], ["Mg", 0.7782, 0.1355, 0.6972], ["Y", 0.4243, 0.8126, 0.6411], ["O", 0.4528, 0.6238, 0.5551], ["O", 0.005, 0.8766, 0.8017], ["O", 0.4729, 0.3545, 0.1451], ["O", 0.2034, 0.9245, 0.9403], ["O", 0.5124, 0.6227, 0.2616], ["O", 0.7435, 0.7332, 0.5438], ["O", 0.5214, 0.8046, 0.464], ["Mg", 0.8443, 0.0627, 0.086], ["Mg", 0.5441, 0.5089, 0.6254], ["O", 0.5108, 0.1286, 0.0559], ["Mg", 0.1636, 0.7957, 0.5346], ["Mg", 0.9062, 0.4441, 0.7747], ["O", 0.7111, 0.7701, 0.8453], ["Mg", 0.1667, 0.3485, 0.6258], ["O", 0.6143, 0.2265, 0.3163], ["O", 0.1415, 0.0414, 0.3254], ["O", 0.5491, 0.9462, 0.6562], ["Mg", 0.0239, 0.5324, 0.9917], ["O", 0.9328, 0.0003, 0.432], ["O", 0.8619, 0.1373, 0.846], ["Y", 0.5342, 0.6594, 0.8966], ["O", 0.4227, 0.0886, 0.4491], ["Mg", 0.4853, 0.3794, 0.9824], ["Mg", 0.3514, 0.848, 0.9049], ["O", 0.6396, 0.5659, 0.75], ["O", 0.8931, 0.7269, 0.0301], ["Mg", 0.2072, 0.2814, 0.9272], ["O", 0.5502, 0.3533, 0.6784], ["O", 0.3982, 0.1753, 0.6929]]}, "run_times": ["r²SCAN and HSE06 on the channel's crystal in our DFT code (8 atoms): 8 s on 16 vCPUs (Intel Xeon).", "melt, quench and vibrations of the glass with PET-MAD, 6 runs (126 atoms): 1,035 to 3,420 s each on 4 vCPUs (AMD EPYC, Intel Xeon).", "r²SCAN relaxation of the glass in our DFT code, 6 runs (126 atoms): 81 to 481 s each on 16 vCPUs (AMD EPYC, Intel Xeon).", "levels of the glass in our DFT code, once with HSE06 and twice with dielectric-dependent PBE0, 6 runs (126 atoms): 301 to 694 s each on 16 vCPUs (AMD EPYC, Intel Xeon).", "melt and quench of the insulator on the channel with PET-MAD, 10 runs (285 atoms): 640 to 1,549 s each on 16 vCPUs (AMD EPYC, Intel Xeon).", "r²SCAN relaxation of the stack in our DFT code, 10 runs (381 atoms): 188 to 906 s each on 16 vCPUs (Intel Xeon)."]}